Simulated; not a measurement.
{"formula": "CaCuTi(PO4)3", "space_group": "R3c", "property": "effective masses", "method": {"name": "r²SCAN without spin–orbit coupling or phonons, as the bare bands' conductivity masses, averaged over each edge's carriers at 300 K", "program": "The DFT code and BoltzTraP2 26.3.1"}, "notes": ["A carrier's mass is the harmonic mean over directions.", "The distance to the next band is the least at one k-point, among the states within 0.1 eV of the edge.", "The moments are held in their order, which a real crystal may have lost at 300 K. Another order, even of nearly the same energy, can halve or double a heavy mass.", "Coordinates of k are in the reciprocal axes of the conventional cell.", "The remaining notes are on the crystal's structure and ground state.", "r²SCAN can choose the wrong magnetic order, or give one to a crystal that really has none."], "caution": "Some of these results are doubtful; see the notes after them.", "values": {"electron_mass_mₑ": 8.7, "electron_masses_by_direction_mₑ": {"in the ab plane": 8.3, "along c": 9.5}, "electron_density_of_states_mass_mₑ": 14, "effective_density_of_conduction_states_at_300_K_per_cm3": 1.3e+21, "conduction_bottom_at": "zone-boundary point k = (0, 0.5, 1)", "distance_to_the_next_conduction_band_of_its_spin_eV": 0.0, "hole_mass_mₑ": 2.3, "hole_masses_by_direction_mₑ": {"in the ab plane": 1.7, "along c": 7.5}, "hole_density_of_states_mass_mₑ": 2.5, "effective_density_of_valence_states_at_300_K_per_cm3": 1e+20, "valence_top_at": "Γ", "distance_to_the_next_valence_band_of_its_spin_eV": 0.03}, "structure": {"cell": {"a": 8.509, "c": 21.642}, "sites": [["Ca", "6a", 0, 0, -0.0009], ["Cu", "6a", 0, 0, 0.1435], ["Ti", "6a", 0, 0, 0.3506], ["P", "18b", 0.0435, 0.3794, 0.4124], ["O", "18b", 0.0273, 0.209, 0.6866], ["O", "18b", 0.0306, 0.1913, 0.4121], ["O", "18b", 0.1537, 0.4734, 0.471], ["O", "18b", 0.1683, 0.4808, 0.7482]], "relaxed_in": "r²SCAN", "starting_structure": "a calculated one from the Materials Project"}, "ground_state": {"method": "r²SCAN", "program": "dft", "energy_above_hull_meV_per_atom": 48, "magnetic_order": "antiferromagnetic"}, "notes_on_the_results": {"notes": ["The gap of these bands, 0.99 eV, is well under HSE06's, 2.21, but HSE06 can overstate the gaps of such compounds, so either may be the nearer.", "The remaining notes are on the crystal's structure and ground state.", "Without a U, the gap in r²SCAN of a compound with moments on an open d shell can be several times too narrow."], "on_the_method": {"known_error": "We have no test on magnets or on bands as narrow as its electrons', whose masses depend strongly on the functional, and whose real carriers often hop as small polarons."}}, "run_times": {"this_property": ["r²SCAN single point with band energies, 6 runs (36 atoms, 108 k-points, spin-polarised): from 29 s (bands at 1 k-point) to 5.5 min (bands at 320 k-points) on 16 vCPUs (AMD EPYC), summing to 16 min.", "BoltzTraP2, band interpolation and Boltzmann transport (36 atoms, 14 bands, 424 irreducible k-points): 7 s on 4 vCPUs (AMD EPYC).", "Together these used 4.3 vCPU-hours."]}}